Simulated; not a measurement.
{"formula": "Bi2S3", "space_group": "C2/m", "property": "Seebeck coefficient against doping and temperature", "of": {"carriers": "holes"}, "method": {"name": "Boltzmann equation at a constant relaxation time, on HSE06's bands with spin–orbit coupling, as our own script fitted them to its levels and r²SCAN's", "program": "The DFT code and BoltzTraP2 26.3.1", "known_error": "In our tests on 16 doped crystals with gaps under 1 eV in r²SCAN, it missed 66 measured coefficients by 20 μV/K in the median, and nine in ten by under 70. Our checks add no k-points between the lines that a note describes, so a value can occasionally be off by several times what they show, above all where many bands cross near an edge, as in a supercell."}, "notes": ["Each mass is that of one parabolic band with as many holes and the same conductivity or Seebeck coefficient. Those are of the holes alone, and count the undoped crystal's own among them.", "The values without an axis are for grains of all orientations side by side. In so low a symmetry the axes are the conductivity's principal ones, which are found anew at each doping and temperature.", "While one sign of carrier conducts, the coefficient depends on how the relaxation time changes with energy, and not on its length. The second set of values has scattering in proportion to the density of states, which in doped crystals missed measurements by more, nearly always falling short, and sometimes had the wrong sign.", "The highest power factor is sought among the dopings of 10¹⁷ to 10²¹ per cm³ that give the coefficient the carriers' own sign, and leave the Fermi level within 0.5 eV of the gap.", "Doping only moves the Fermi level in the static crystal's bands, which is crude at 10²¹ per cm³. Phonon drag and polarons are left out, and whether the crystal can be so doped or so heated isn't calculated.", "The remaining notes are on the crystal's structure and ground state.", "The ground state's two gaps alone don't show whether spin–orbit coupling has inverted the bands.", "Without spin–orbit coupling, the gap in r²SCAN+rVV10 of a compound of Pb, Bi or Po can be far wider than the real one, as it is in PbTe and Bi₂Te₃.", "With spin–orbit coupling a gap in r²SCAN+rVV10 is usually too narrow, unless the bands are inverted, so it needn't be nearer the real one than the gap without."], "caution": "Some of these results are doubtful; see the notes after them.", "values": {"net_doping_per_cm3": [1e+18, 1e+19, 1e+20, 1e+21], "seebeck_coefficient_microvolt_per_K": {"300 K": [501, 304, 127, 42], "600 K": [558, 396, 208, 79], "900 K": [-69, 396, 267, 114]}, "seebeck_coefficient_with_scattering_by_density_of_states_microvolt_per_K": {"300 K": [459, 263, 82, -14], "600 K": [340, 336, 148, 8], "900 K": [-338, 115, 192, 35]}, "seebeck_coefficient_by_axis_microvolt_per_K": {"best conducting": {"300 K": [490, 294, 116, 37], "600 K": [572, 382, 194, 69], "900 K": [-372, 431, 251, 100]}, "second": {"300 K": [531, 334, 153, 41], "600 K": [592, 428, 237, 82], "900 K": [350, 430, 289, 120]}, "third": {"300 K": [520, 323, 132, 77], "600 K": [368, 407, 219, 122], "900 K": [-7, 144, 296, 166]}}, "conductivity_over_relaxation_time_1e18_per_ohm_m_s": {"300 K": [0.039, 0.39, 3.6, 22], "600 K": [0.034, 0.32, 3.1, 21], "900 K": [0.14, 0.29, 2.5, 19]}, "conductivity_over_relaxation_time_by_axis_1e18_per_ohm_m_s": {"best conducting": {"300 K": [0.085, 0.84, 7.2, 35], "600 K": [0.064, 0.63, 5.7, 33], "900 K": [0.18, 0.49, 4.5, 29]}, "second": {"300 K": [0.025, 0.25, 2.7, 26], "600 K": [0.027, 0.27, 2.7, 23], "900 K": [0.11, 0.27, 2.5, 21]}, "third": {"300 K": [0.0084, 0.085, 0.86, 5.7], "600 K": [0.0095, 0.078, 0.75, 5.9], "900 K": [0.11, 0.1, 0.69, 6.1]}}, "undoped_seebeck_coefficient_microvolt_per_K": {"300 K": -510, "600 K": -279, "900 K": -201}, "undoped_seebeck_coefficient_with_scattering_by_density_of_states_microvolt_per_K": {"300 K": -989, "600 K": -510, "900 K": -348}, "undoped_seebeck_coefficient_by_axis_microvolt_per_K": {"best conducting": {"300 K": -935, "600 K": -562, "900 K": -419}, "second": {"300 K": 372, "600 K": -248, "900 K": -155}, "third": {"300 K": -591, "600 K": 303, "900 K": 283}}, "undoped_conductivity_over_relaxation_time_1e18_per_ohm_m_s": {"300 K": 1.2e-05, "600 K": 0.012, "900 K": 0.15}, "undoped_conductivity_over_relaxation_time_by_axis_1e18_per_ohm_m_s": {"best conducting": {"300 K": 1.8e-05, "600 K": 0.018, "900 K": 0.24}, "second": {"300 K": 9.3e-06, "600 K": 0.0093, "900 K": 0.12}, "third": {"300 K": 8.6e-06, "600 K": 0.0085, "900 K": 0.097}}, "undoped_carriers_of_each_sign_per_cm3": {"300 K": 78000000000000.0, "600 K": 9.3e+16, "900 K": 1.4e+18}, "fermi_level_below_the_valence_band_top_eV": {"300 K": [-0.09, -0.03, 0.06, 0.25], "600 K": [-0.24, -0.12, 0.02, 0.23], "900 K": [-0.36, -0.23, -0.05, 0.2]}, "conductivity_mass_in_electron_masses": {"300 K": [0.71, 0.72, 0.78, 1.3], "600 K": [0.86, 0.87, 0.92, 1.4], "900 K": [1.1, 1.1, 1.1, 1.5]}, "seebeck_mass_in_electron_masses": {"300 K": [1.1, 1.1, 1.0, 1.4], "600 K": [1.1, 1.1, 1.1, 1.4], "900 K": [1.2, 1.2, 1.2, 1.4]}, "highest_power_factor_over_relaxation_time_1e10_W_per_m_K2_s": {"300 K": 5.9, "600 K": 15, "900 K": 25}, "doping_at_that_power_factor_per_cm3": {"300 K": 7e+19, "600 K": 3e+20, "900 K": 6e+20}, "seebeck_coefficient_at_that_power_factor_microvolt_per_K": {"300 K": 152, "600 K": 144, "900 K": 143}, "gap_of_these_bands_eV": 0.62}, "structure": {"cell": {"a": 17.387, "b": 4.026, "c": 11.217, "beta": 95.25}, "sites": [["Bi", "4i", 0.1507, 0, 0.467], ["Bi", "4i", 0.1637, 0, 0.0784], ["Bi", "4i", 0.4804, 0, 0.202], ["S", "2a", 0, 0, 0], ["S", "4i", 0.0321, 0, 0.6459], ["S", "4i", 0.2947, 0, 0.3913], ["S", "4i", 0.3234, 0, 0.0865], ["S", "4i", 0.3633, 0, 0.7447]], "relaxed_in": "r²SCAN+rVV10", "starting_structure": "a calculated one from the Alexandria database"}, "ground_state": {"method": "r²SCAN+rVV10", "program": "dft", "energy_above_hull_meV_per_atom": 32, "magnetic_order": "none"}, "notes_on_the_results": {"notes": ["The bands are r²SCAN's, corrected by a fit to HSE06's own levels at 36 k-points. Near the edges the fit misses a point that is left out of it by about 3 meV, on average.", "The bands have a gap of 0.62 eV, against a gap of 0.40 eV in r²SCAN with spin–orbit coupling. HSE06 was made self-consistent on a thin k-mesh, which can widen a narrow gap by about 0.05 eV.", "Within 0.3 eV of their top, the valence bands have maxima at Γ (one valley) and at a point near k = (0.47, 0.24, −0.5) (4 valleys, 0.23 eV lower). Here k is in the reciprocal axes of the conventional cell. Valleys with a barrier of under 15 meV between them count as one. Where two bands cross, the interpolation can make the crossing look like a valley.", "The sums count the calculated bands' states within 1.2 eV of the band edges, with BoltzTraP2's limit on the Fermi function's argument (fd._FD_XMAX) set to 60. For the second set, our script finds the mean squared velocity at each energy in bins of 0.005 meV, on up to eight randomly shifted k-meshes.", "BoltzTraP2 interpolated the bands from 1,341 k-points that symmetry leaves distinct, and misses further points near the edges by about 1 meV. The crystal's lattice planes lie up to 11.2 Å apart, so each k-point near a band edge was put on a line of 16 across the zone, at right angles to those planes. As a check, the sums were repeated with lines of half as many, and with a Fourier series that is smoother from one line to the next, each time with other random shifts. That changes the given tables of Seebeck coefficients and conductivities by 1% or less, with a coefficient's size taken as at least 86 μV/K and at most 500.", "The undoped crystal's own electrons and holes change the coefficient by 10 μV/K or more up to 10¹⁸ per cm³ at 600 K and up to 10¹⁹ at 900 K, and the second set's often at heavier doping and lower temperature too. Those values, of which some even have their sign reversed, hang on the gap, and on giving electrons and holes the same relaxation time.", "The undoped values hang on the gap, and the coefficient above all on the assumption that electrons and holes have the same relaxation time. At 300 and 600 K they hold only for a perfect crystal, since a real one's defects can outnumber so few carriers.", "The remaining notes are on the crystal's structure and ground state.", "The crystal lies 32 meV per atom above another structure of this formula, a measured one (COD 9003474) in space group Pnma."]}, "run_times": {"this_property": ["r²SCAN single point (15 atoms, 24 k-points): 10 s on 4 vCPUs (AMD EPYC).", "r²SCAN single point (15 atoms, 108 k-points): 7 s on 16 vCPUs (AMD EPYC).", "r²SCAN single point with band energies (15 atoms, 24 k-points, bands at 63 k-points): 10 s on 16 vCPUs (AMD EPYC).", "r²SCAN single point with band energies (15 atoms, 24 k-points, bands at 10 k-points): 13 s on 4 vCPUs (AMD EPYC).", "r²SCAN+SOC single point with band energies, 10 runs (15 atoms, 24 k-points): from 12 s (bands at 6 k-points) to 45 s (bands at 66 k-points) on 16 vCPUs (AMD EPYC), summing to 4.1 min.", "Gaussian-process model of a hybrid's correction to the bands, 3 runs: 1 to 2 s each on 4 vCPUs (AMD EPYC), summing to 5 s.", "HSE06+SOC single point with band energies, 2 runs (15 atoms, 10 k-points, light settings): 2.3 min (bands at 12 k-points) and 3.4 min (bands at 18 k-points) on 16 vCPUs (AMD EPYC).", "r²SCAN+SOC single point with band energies, 11 runs (15 atoms, 24 k-points, bands at 97 k-points): 91 s to 4.6 min each on 16 vCPUs (Intel Xeon), summing to 22 min.", "BoltzTraP2, band interpolation and Boltzmann transport, 3 runs (15 atoms, 10 bands): from 36 s (724 irreducible k-points) to 57 s (1,341 irreducible k-points) on 4 vCPUs (AMD EPYC), summing to 2.2 min.", "BoltzTraP2, band interpolation and search for valleys (15 atoms, 10 bands, 280 irreducible k-points): 10 s on 4 vCPUs (AMD EPYC).", "Together these used 8.8 vCPU-hours."]}}